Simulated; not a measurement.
{"material": "amorphous Hf₅₈La₄₂ oxide", "family": "amorphous high-κ oxides", "design": {"base": "La", "second": "Hf", "second_percent": 58, "third": null, "third_percent": 0, "fourth": null, "fourth_percent": 0, "nitrogen": 0}, "nominal_atomic_percent": {"Hf": 20.79, "La": 15.05, "O": 64.16}, "method": "One cell of this glass, which learned potentials quenched from the melt and DFT then relaxed. One cell's values scatter about the glass's. Springs kept the hot anions from pairing. So fast a quench leaves more disorder than a real glass has, and the composition may really crystallise or unmix. VASP then calculated the cells in r²SCAN+rVV10 at one k-point, without spin. A cell counts as relaxed if no force is over 0.15 eV/Å. A learned potential proposes how the ions follow a strain or a field, and directions in which it slides are pinned. That can leave one cell's modulus a fifth too high. The moduli are Voigt's averages, an upper bound. Neighbours are counted within 1.32 times the cation's usual distance to its three nearest anions, and their means are over the cations. The mean bond length averages each kind of bond's median. The formation energy is from the elements' crystals and molecules, whose runs had their own cutoff and k-meshes, with no correction. The electrons' responses are plain r²SCAN's. The spectrum is of independent electrons on a finer mesh, with the empty bands raised by HSE06's shift. Tauc's line is fitted where α is 30,000 to 200,000 per cm, and no gap is given where it ends well below the cells' lowest transitions. The index is at 633 nm, from ε∞ in a finite field, with that spectrum's dispersion.", "check_against_measurements": {"summary": "Against measurements on dense films and bulk glasses of oxides and oxynitrides, this method's mean error, and its root-mean-square error in a change, were: density 1% low and 5% (45 cases); Young's modulus 18% low and 21% (29 cases); index 1% high and 3% (34 cases); dielectric constant κ 3% low and 37% (76 cases); Tauc gap 13% low and 23% (31 cases, and 1 with no value). Over amorphous materials of all sorts, they were 1% high and 2% for 50 bond lengths, and 1% high and 13% for 53 coordination numbers. No formation energy or thermal conductivity was compared.", "properties": {"density": {"bar": "met", "least_change_taken_as_resolved": "12%"}, "Young's modulus": {"bar": "missed, with an error in a change of 21% (23% among films), against a bar of 11% and 64% for predicting no change", "least_change_taken_as_resolved": "26%"}, "refractive index": {"bar": "missed, with an error in a change of 4.1% among films, against a bar of 3.5% and 19% for predicting no change", "least_change_taken_as_resolved": "7%"}, "dielectric constant κ": {"bar": "missed, with an error in a change of 37% (45% among films), against a bar of 15% and 90% for predicting no change", "least_change_taken_as_resolved": "57%"}, "Tauc gap": {"bar": "missed, with an error in a change of 23%, against a bar of 9% and 39% for predicting no change", "least_change_taken_as_resolved": "26%"}, "mean bond length": {"bar": "missed, with an error in a change of 2.7% among films, against a bar of 2% and 22% for predicting no change", "least_change_taken_as_resolved": "4%"}, "mean coordination number": {"bar": "missed, with an error in a change of 13% (15% among films), against a bar of 10% and 69% for predicting no change", "least_change_taken_as_resolved": "17%"}}}, "known_limit": "In the comparison with measurements, five of nine films with much La or Zr had a calculated κ of 1.6 to 1.8 times the measured one, though two of LaLuO₃ had a third too little. So a rise in κ that comes from adding either may not be real.", "atoms_in_the_cell": {"Hf": 21, "La": 14, "O": 63}, "density_g_per_cm3": 7.934, "youngs_modulus_gpa": 101.818, "mean_coordination": 6.514, "mean_bond_length_angstrom": 2.264, "formation_energy_ev_per_atom": -3.742, "static_dielectric_constant": 20.742, "refractive_index": 2.059, "tauc_gap_ev": 5.237, "bulk_modulus_gpa": 103.749, "shear_modulus_gpa": 38.093, "electronic_dielectric_constant": 4.115, "hse06_gap_between_levels_at_gamma_ev": 4.988, "failures": [], "structure_from_the_learned_potential": {"cubic_cell_side_angstrom": 11.245, "positions_angstrom": {"Hf": [[2.598, 4.771, 3.716], [0.183, 8.76, 10.016], [4.718, 9.865, 8.349], [8.473, 3.615, 4.735], [3.867, 4.441, 8.424], [2.482, 0.876, 7.073], [4.846, 10.266, 4.619], [1.017, 6.168, 8.534], [0.399, 0.367, 1.314], [8.882, 6.118, 6.832], [0.521, 6.501, 5.326], [3.747, 7.288, 10.103], [10.984, 9.307, 6.782], [3.025, 10.448, 10.868], [7.41, 3.831, 8.677], [9.667, 5.766, 2.852], [0.505, 3.37, 6.917], [5.086, 2.771, 5.992], [0.226, 2.56, 4.088], [0.996, 10.26, 4.232], [9.313, 9.269, 1.176]], "La": [[10.506, 0.65, 9.424], [5.334, 4.659, 0.613], [8.197, 8.751, 4.634], [5.696, 1.417, 10.323], [7.847, 0.673, 6.855], [9.353, 6.097, 10.675], [1.503, 7.75, 2.042], [5.727, 8.851, 1.435], [7.559, 0.731, 2.933], [4.753, 7.01, 6.102], [9.051, 2.785, 0.695], [3.59, 1.535, 2.712], [1.457, 4.124, 0.329], [7.846, 8.75, 9.059]], "O": [[7.826, 8.258, 0.157], [1.078, 7.573, 7.026], [4.463, 9.368, 6.479], [0.032, 5.008, 9.953], [10.338, 7.507, 8.829], [1.486, 10.523, 6.221], [3.394, 5.131, 10.382], [7.31, 7.252, 6.269], [10.878, 5.303, 7.144], [5.065, 4.717, 6.78], [10.316, 10.274, 5.075], [8.078, 5.868, 8.666], [3.41, 6.449, 8.183], [0.063, 2.027, 0.11], [10.764, 7.861, 0.534], [9.134, 7.613, 2.65], [6.904, 2.351, 4.879], [0.823, 0.857, 3.251], [0.156, 9.779, 2.271], [0.948, 8.284, 4.381], [0.439, 6.01, 3.237], [2.47, 0.544, 1.035], [2.705, 6.307, 4.989], [7.776, 4.3, 10.748], [9.638, 5.406, 4.859], [0.857, 1.736, 8.095], [9.147, 10.056, 7.516], [0.978, 4.343, 5.105], [6.989, 1.768, 0.92], [4.206, 2.698, 0.725], [6.533, 10.754, 8.533], [3.508, 0.287, 8.86], [5.459, 8.117, 8.981], [5.53, 3.831, 9.523], [0.368, 10.086, 8.504], [2.916, 5.576, 1.942], [7.767, 9.782, 2.431], [4.12, 3.549, 4.222], [6.914, 10.707, 5.121], [1.521, 3.291, 2.694], [8.026, 4.267, 6.659], [10.257, 4.778, 1.213], [3.245, 8.732, 0.662], [6.364, 2.305, 7.578], [9.576, 0.213, 1.238], [3.592, 2.653, 7.419], [9.618, 9.805, 10.377], [1.841, 4.375, 8.074], [8.592, 2.216, 9.142], [2.987, 10.316, 3.761], [9.597, 2.522, 3.289], [10.103, 2.692, 5.809], [7.968, 4.615, 3.026], [0.899, 10.468, 10.928], [5.038, 10.562, 10.994], [3.076, 9.094, 9.32], [5.484, 8.457, 3.985], [9.994, 7.655, 5.931], [5.184, 6.91, 0.238], [4.222, 0.867, 5.697], [1.475, 1.993, 5.625], [5.358, 0.011, 2.875], [1.595, 7.233, 10.208]]}}, "structure_relaxed_by_dft": {"cubic_cell_side_angstrom": 11.193, "positions_angstrom": {"Hf": [[2.537, 4.78, 3.698], [0.292, 8.705, 9.974], [4.668, 9.744, 8.317], [8.383, 3.626, 4.663], [3.872, 4.394, 8.378], [2.425, 0.875, 7.083], [4.789, 10.184, 4.588], [1.078, 6.122, 8.486], [0.429, 0.396, 1.302], [8.825, 6.098, 6.765], [0.506, 6.487, 5.319], [3.766, 7.196, 10.12], [10.96, 9.274, 6.797], [3.078, 10.414, 10.85], [7.374, 3.838, 8.614], [9.632, 5.761, 2.812], [0.423, 3.367, 6.924], [5.049, 2.716, 5.954], [0.182, 2.557, 4.109], [0.935, 10.221, 4.215], [9.317, 9.261, 1.154]], "La": [[10.418, 0.609, 9.422], [5.394, 4.504, 0.656], [8.164, 8.741, 4.595], [5.829, 1.284, 9.993], [7.918, 0.694, 6.724], [9.394, 6.07, 10.583], [1.529, 7.737, 2.048], [5.748, 8.747, 1.43], [7.396, 0.775, 2.824], [4.748, 6.943, 6.066], [9.024, 2.801, 0.669], [3.464, 1.54, 2.826], [1.574, 4.055, 0.368], [7.836, 8.683, 9.004]], "O": [[7.827, 8.222, 0.134], [1.096, 7.564, 7.011], [4.409, 9.281, 6.438], [0.063, 4.915, 9.818], [10.349, 7.51, 8.782], [1.466, 10.484, 6.188], [3.425, 5.074, 10.309], [7.255, 7.266, 6.251], [10.812, 5.318, 7.112], [5.12, 4.657, 6.791], [10.224, 10.275, 5.103], [8.041, 5.872, 8.599], [3.413, 6.409, 8.156], [0.1, 2.033, 0.113], [10.77, 7.828, 0.541], [9.092, 7.605, 2.63], [6.829, 2.346, 4.799], [0.849, 0.88, 3.252], [0.054, 9.783, 2.282], [0.871, 8.257, 4.374], [0.442, 5.98, 3.244], [2.49, 0.57, 1.03], [2.67, 6.286, 4.998], [7.787, 4.314, 10.648], [9.554, 5.393, 4.819], [0.832, 1.743, 8.103], [9.164, 10.089, 7.561], [0.915, 4.324, 5.105], [6.825, 1.908, 0.832], [3.832, 2.964, 1.007], [6.492, 10.664, 8.43], [3.53, 0.259, 8.861], [5.433, 8.032, 8.969], [5.522, 3.711, 9.491], [0.461, 10.073, 8.493], [2.852, 5.665, 1.962], [7.758, 9.786, 2.393], [4.058, 3.565, 4.267], [6.85, 10.673, 5.077], [1.454, 3.309, 2.718], [7.968, 4.247, 6.601], [10.237, 4.769, 1.19], [3.304, 8.674, 0.679], [6.366, 2.228, 7.514], [9.532, 0.261, 1.105], [3.619, 2.577, 7.441], [9.636, 9.721, 10.309], [1.882, 4.353, 7.909], [8.504, 2.175, 9.103], [2.919, 10.191, 3.73], [9.511, 2.52, 3.257], [9.976, 2.652, 5.791], [7.891, 4.631, 2.947], [0.945, 10.377, 10.945], [5.095, 10.48, 10.914], [3.028, 9.014, 9.323], [5.475, 8.39, 3.95], [9.935, 7.646, 5.925], [5.216, 6.778, 0.29], [4.137, 0.856, 5.606], [1.441, 2.003, 5.649], [5.261, 11.188, 2.844], [1.623, 7.116, 10.22]]}}, "run_times": ["melt and quench on the learned potential PET-MAD-S 1.6 (with VASP's single points, to correct its pressure), 6 runs (98 to 103 atoms): 3,716 to 6,586 s each on 4 vCPUs (AMD EPYC, Intel Xeon).", "r²SCAN+rVV10 relaxation in VASP, 6 runs (98 to 103 atoms): 702 to 4,659 s each on 16 vCPUs (AMD EPYC, Intel Xeon).", "r²SCAN response to a field in VASP, 4 runs (98 to 103 atoms): 1,738 to 3,389 s each on 16 vCPUs (AMD EPYC, Intel Xeon).", "r²SCAN+rVV10 force constants in VASP, 4 runs (98 to 103 atoms): 907 to 2,552 s each on 16 vCPUs (AMD EPYC).", "r²SCAN+rVV10 elastic constants in VASP, 6 runs (98 to 103 atoms): 1,480 to 4,938 s each on 16 vCPUs (AMD EPYC, Intel Xeon).", "HSE06 levels in VASP, 4 runs (98 to 103 atoms): 371 to 561 s each on 16 vCPUs (AMD EPYC, Intel Xeon).", "r²SCAN optical spectrum in VASP, 4 runs (98 to 103 atoms): 807 to 1,834 s each on 16 vCPUs (AMD EPYC)."]}